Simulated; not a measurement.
{"formula": "Ge3TeSe2", "space_group": "P3m1", "property": "band gap under pressure", "method": {"name": "r²SCAN+rVV10, from cells of slightly less and more volume with the shape and atoms relaxed, at 0 K", "program": "dft", "known_error": "In our tests of r²SCAN on nine mostly stiff crystals without moments, the gap's dE/d ln V was on average 1.0 eV from the measured one and its dE/dP 7 meV per GPa, though a soft crystal's error per GPa can be many times that."}, "notes": ["The slopes leave out spin–orbit coupling, which can change them.", "The remaining notes are on the crystal's structure and ground state.", "Without spin–orbit coupling, a narrow gap in r²SCAN+rVV10 of a compound of Sb, Te, Hg or Tl can be too wide as well as too narrow.", "With spin–orbit coupling a gap in r²SCAN+rVV10 is usually too narrow, so it needn't be nearer the real one than the gap without."], "caution": "Some of these results are doubtful; see the notes after them.", "values": {"gap_slope_with_pressure_meV_per_GPa": -3.5, "gap_slope_with_log_volume_eV": 0.12, "least_direct_gap_slope_with_log_volume_eV": 3.27, "hydrostatic_bulk_modulus_GPa": 34.3}, "structure": {"cell": {"a": 4.007, "c": 10.456}, "sites": [["Ge", "1a", 0, 0, 0], ["Ge", "1b", "1/3", "2/3", 0.323], ["Ge", "1c", "2/3", "1/3", 0.6801], ["Te", "1a", 0, 0, 0.4702], ["Se", "1b", "1/3", "2/3", 0.8038], ["Se", "1c", "2/3", "1/3", 0.1246]], "relaxed_in": "r²SCAN+rVV10", "starting_structure": "a calculated one from the Open Quantum Materials Database"}, "ground_state": {"method": "r²SCAN+rVV10", "program": "dft", "energy_above_hull_meV_per_atom": 55, "band_gap_eV": 0.53, "band_gap_with_spin_orbit_eV": 0.41, "magnetic_order": "none"}, "notes_on_the_results": {"notes": ["With 2% less and more volume (steps of 0.02 in ln V), and the shape and atoms relaxed, the pressure changes by +0.74 and −0.63 GPa, which is a bulk modulus of 34.3 GPa. Each 1% of volume changes a by 0.13% and c by 0.75%.", "The r²SCAN+rVV10 gap changes by +1 meV when squeezed and by +5 meV when stretched, so dE/d ln V is 0.12 eV and dE/dP is −3.5 meV per GPa. The two sides differ, so that slope is rough.", "The least direct gap changes by −67 meV when squeezed and by +63 meV when stretched, so its dE/d ln V is 3.27 eV and its dE/dP is −95.1 meV per GPa.", "A slope of under 1 eV in the volume is within the method's error, so even its sign is unsure."]}, "run_times": {"this_property": ["r²SCAN+rVV10 relaxation in a fixed cell, 7 runs (6 atoms, 243 k-points): from 8 s (1 step) to 20 s (5 steps) on 4 vCPUs (AMD EPYC), summing to 1.7 min.", "r²SCAN+rVV10 single point with band energies, 3 runs (6 atoms, 192 k-points, bands at 36 k-points): 9 to 11 s each on 4 vCPUs (AMD EPYC), summing to 30 s.", "Together these used 8.8 vCPU-minutes."]}}